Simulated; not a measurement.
{"formula": "IrSF", "space_group": "R3m", "property": "Bader charges", "method": {"name": "r²SCAN+rVV10, with Bader's analysis of the density", "program": "our DFT code", "known_error": "In our tests on over 100 crystals, our DFT code's and VASP's mean charges of an element differed by 0.01 e in the median, and by about 0.3 e at most, in perchlorates, where our DFT code's match a calculation with all the electrons."}, "notes": ["A Bader charge is not an oxidation state: in a salt it's usually smaller, and in an alloy it also counts how the atoms share the space.", "Our own script averages the atoms' charges, and gives any maximum of the density on a bond between two like atoms of a non-metal or metalloid to those atoms.", "The values leave out spin–orbit coupling.", "The remaining notes are on the crystal's structure and ground state.", "In our tests on compounds of Rh, Ir, Pd, Pt or Au with oxygen or a halogen, the gap in r²SCAN+rVV10 was typically 30 to 50% narrower than HSE06's, which may itself be too wide.", "With spin–orbit coupling a gap in r²SCAN+rVV10 is usually too narrow, so it needn't be nearer the real one than the gap without."], "values": {"mean_charges_e": {"Ir": 0.81, "S": -0.12, "F": -0.69}, "mean_basin_volumes_Å3": {"Ir": 15.8, "S": 18.8, "F": 12.7}}, "structure": {"cell": {"a": 3.341, "c": 14.657}, "sites": [["Ir", "3a", 0, 0, 0], ["S", "3a", 0, 0, 0.2557], ["F", "3a", 0, 0, 0.7481]], "relaxed_in": "r²SCAN+rVV10", "starting_structure": "a calculated one from the Alexandria database"}, "ground_state": {"method": "r²SCAN+rVV10", "program": "our DFT code", "energy_above_hull_meV_per_atom": 31, "magnetic_order": "none"}, "run_times": {"this_property": ["Our DFT code, r²SCAN+rVV10 single point with Bader charges (3 atoms, 864 k-points): 8 s on 4 vCPUs (AMD EPYC)."]}}